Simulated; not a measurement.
{"formula": "Cs2La2US6", "space_group": "C2/m", "property": "electric field gradients and quadrupole couplings", "method": {"name": "r²SCAN+rVV10", "program": "dft", "known_error": "In our tests on 74 crystals, none a known magnet or with a U, 83 quadrupole couplings lay typically 10% from the measured ones, but small ones can be far off, and in four salts with nearly degenerate d orbitals Fe's Mössbauer splittings were mostly 1.6 to 3 times too large."}, "notes": ["The gradients are for atoms at rest. Vzz is the tensor's principal value of largest size. A coupling is the size of eQVzz/h, for the isotope's tabulated quadrupole moment Q (Stone, IAEA, INDC(NDS)-0833, 2021). A site's number counts its element's sites in the structure's order.", "Spin–orbit coupling is left out, which can move the gradients at and beside U. In our tests it moved some heavy elements' by next to nothing, and Bi's in Bi₂Se₃ by over half.", "The remaining notes are on the crystal's structure and ground state.", "A partly filled 5f shell has several states in r²SCAN, and a calculation can end in one that is up to 0.1 eV per atom above the lowest, with another gap and another ranking of the magnetic orders.", "The ground state's moments on uranium are the spins alone, without the orbital moments that spin–orbit coupling brings. The real moments on uranium, and their order, may be quite different, or they may vanish.", "r²SCAN puts the filled 5f levels of uranium too high and the empty ones too low, so the real gap may be much wider than r²SCAN's.", "r²SCAN+rVV10 can choose the wrong magnetic order, or give one to a crystal that really has none."], "caution": "Some of these results are doubtful; see the notes after them.", "structure": {"cell": {"a": 7.316, "b": 12.611, "c": 8.482, "beta": 107}, "sites": [["Cs", "4g", 0, 0.1702, 0], ["La", "4h", 0, 0.3339, 0.5], ["U", "2c", 0, 0, 0.5], ["S", "4i", 0.2513, 0, 0.3194], ["S", "8j", 0.2186, 0.1597, 0.6808]], "relaxed_in": "r²SCAN+rVV10", "starting_structure": "a calculated one from the Alexandria database"}, "values": {"sites": {"Cs": {"Vzz_1e21_V_per_m2": -11.1, "asymmetry": 0.11, "isotope": "133Cs", "quadrupole_coupling_size_MHz": 0.917, "highest_NQR_line_MHz": 0.196}, "La": {"Vzz_1e21_V_per_m2": 8.42, "asymmetry": 0.02, "Vzz_axis": "at 61° to its shortest bond (to S)", "isotope": "139La", "quadrupole_coupling_size_MHz": 41.9, "highest_NQR_line_MHz": 8.99}, "U": {"Vzz_1e21_V_per_m2": null}, "S1": {"Vzz_1e21_V_per_m2": -0.42, "asymmetry": 0.96, "isotope": "33S", "quadrupole_coupling_size_MHz": 0.706, "highest_NQR_line_MHz": 0.404}, "S2": {"Vzz_1e21_V_per_m2": 0.73, "asymmetry": 0.6, "isotope": "33S", "quadrupole_coupling_size_MHz": 1.22, "highest_NQR_line_MHz": 0.645}}}, "ground_state": {"method": "r²SCAN+rVV10", "program": "dft", "energy_above_hull_meV_per_atom": 32, "magnetic_order": "antiferromagnetic"}, "notes_on_the_results": {"notes": ["In 10²¹ V/m², Vzz comes out as +10.3 (asymmetry 0.53) at U. That isn't given as a value, since the f shell may be partly filled, and this calculation can't be relied on for which of its orbitals are filled.", "The gradients are those of the magnetic state, whose order, uneven filling of the orbitals or slight distortion can give a site a gradient or an asymmetry that the structure's symmetry forbids. Where it makes a site's atoms differ, the largest is given. Vzz runs from −0.48 to +0.73 at S2. An NQR line leaves out the hyperfine field of that order, which would split it.", "Where the asymmetry is near 1, Vzz's sign and axis say little.", "The remaining notes are on the crystal's structure and ground state.", "In its magnetic order, a distortion strains the crystal by up to 0.2%, which is averaged out in the structure that is given."]}, "run_times": {"this_property": ["r²SCAN+rVV10 single point with electric field gradients (22 atoms, 64 k-points, spin-polarised): 12 min on 16 vCPUs (Intel Xeon)."]}}